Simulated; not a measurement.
{"formula": "Y2Ni2Ga3", "space_group": "C2/m", "property": "relaxed structure and formation energy", "method": {"name": "r²SCAN", "program": "dft", "known_error": "On alloys and other crystals with few anions or none in our tests, it missed measured formation enthalpies by 0.05 eV per atom and volumes by 1.5% on average. Its competing phases and elements may have used any of our builds. Put on one zero, their energies agreed within 0.13 meV per atom in nine of ten, but about one magnetic run in fifty ended in another state."}, "notes": ["A learned potential took the relaxation's first steps, and DFT finished it. No distortion of lower symmetry was looked for, except any that an order of spins or orbitals brings, so the crystal may be unstable against one.", "The hull is built from a list of measured and predicted phases of these elements, in the same method. Most of those were relaxed by a learned potential and then loosely by DFT, which in a few left the potential's cell as it was.", "In our tests the cohesive energies of 22 transition metals missed by 0.4 eV per atom on average, and a compound carries its elements' errors in proportion.", "The states at the Fermi level are averaged over about 0.1 eV.", "A label such as Ga1 counts that element's sites, in the structure's order.", "The formation energy is relative to hcp Y (ferromagnetic in r²SCAN, unlike the real metal; the moments lower that metal by about 40 meV per Y atom), ferromagnetic fcc Ni and α-Ga.", "Our list of phases has no other structure of this formula, so none was compared."], "values": {"formation_energy_eV_per_atom": -0.623, "energy_above_hull_meV_per_atom": 63, "cohesive_energy_eV_per_atom": 4.35, "band_gap_eV": 0.0, "states_at_fermi_level_per_eV_per_atom": 0.71, "unenhanced_sommerfeld_coefficient_mJ_per_K2_per_mol_of_atoms": 1.68, "density_g_per_cm3": 6.84, "volume_Å3_per_atom": 17.48, "magnetic_order": "none", "dimensions_of_bonding": 3, "is_polar": false, "nearest_neighbours_Å": {"Ni–Ga": 2.44, "Y–Ni": 2.84}, "neighbours": {"Y": "4 Ni (1 at 2.84, 1 at 2.97 and 2 at 2.99 Å), 8 Ga at 3.01 to 3.24 Å and 3 Y (2 at 3.46 and 1 at 3.53 Å)", "Ni": "5 Ga (1 at 2.44, 2 at 2.47 and 2 at 2.54 Å), 4 Y (1 at 2.84, 1 at 2.97 and 2 at 2.99 Å) and 1 Ni at 2.89 Å", "Ga1": "4 Ni at 2.47 Å, 2 Ga at 2.66 Å and 6 Y (4 at 3.22 and 2 at 3.23 Å) [icosahedron]", "Ga2": "3 Ni (1 at 2.44 and 2 at 2.54 Å), 3 Ga (1 at 2.66 and 2 at 2.84 Å) and 5 Y (2 at 3.01, 1 at 3.17 and 2 at 3.24 Å)"}, "lowest_mixture_of_other_formulas": [{"formula": "YNiGa2", "space_group": "Cmmm", "share_of_atoms": 0.571, "formation_energy_eV_per_atom": -0.708, "structure_is_by_analogy": true}, {"formula": "YNiGa", "space_group": "Pnma", "share_of_atoms": 0.429, "formation_energy_eV_per_atom": -0.658, "structure_is_from": "the Materials Project"}], "energy_above_that_mixture_meV_per_atom": 63}, "structure": {"cell": {"a": 10.125, "b": 4.009, "c": 6.768, "beta": 116.99}, "sites": [["Y", "4i", 0.358, 0, 0.2244], ["Ni", "4i", 0.3663, 0, 0.7913], ["Ga", "2a", 0, 0, 0], ["Ga", "4i", 0.139, 0, 0.4416]], "relaxed_in": "r²SCAN", "before_relaxation": {"source": "a calculated one from the Alexandria database", "space_group": "C2/m", "cell": {"a": 10.154, "b": 4.047, "c": 6.822, "beta": 116.62}, "sites": [["Y", "4i", 0.3569, 0, 0.2228], ["Ni", "4i", 0.3661, 0, 0.791], ["Ga", "2a", 0, 0, 0], ["Ga", "4i", 0.136, 0, 0.4427]]}}, "notes_on_the_results": {"notes": ["The YNiGa₂ in the mixture lies 14 meV per atom below a measured form, which is in space group Cmcm (COD 1523101).", "No lower state came from starting with parallel or opposed spins."]}, "run_times": {"relaxation_and_ground_state": ["The learned potential PET-OMat, first guess at the structure, which DFT may not use (7 atoms): 10 s on 4 vCPUs (AMD EPYC).", "r²SCAN single point, 8 runs (7 atoms): from 14 s (288 k-points, light settings) to 40 s (288 k-points, spin-polarised, light settings) on 4 vCPUs (Intel Xeon), summing to 3.7 min.", "r²SCAN single point, 4 runs (14 atoms, 144 k-points, spin-polarised, light settings): 9 to 30 s each on 16 vCPUs, summing to 93 s.", "r²SCAN relaxation, 2 runs (7 atoms): 11 s (300 k-points, 7 steps) and 18 s (720 k-points, 4 steps) on 16 vCPUs (Intel Xeon).", "r²SCAN single point with band energies (7 atoms, 400 k-points, bands at 482 k-points): 6 s on 16 vCPUs (AMD EPYC).", "Together these used 50 vCPU-minutes."]}}